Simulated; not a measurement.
{"formula": "SrCrO4", "space_group": "P2_1/c", "property": "relaxed structure and ground state", "method": {"name": "optB88-vdW", "program": "VASP 6.6.1", "in_general": "The crystal is relaxed with density functional theory in VASP, a plane-wave PAW code, using optB88-vdW, a nonlocal van der Waals functional, with spin. DFT starts from a learned potential's guess (PET-MAD or PET-OMat) where that lies near the starting structure, and from the starting structure too where the guess goes far. A few collinear magnetic orders are tried wherever a moment survives, and the relaxation keeps the starting symmetry unless such an order lowers it. All this is at 0 K, for perfectly ordered crystals, without zero-point energy, spin–orbit coupling or a Hubbard U. VASP gives the energies, forces and stresses, and our own optimiser moves the atoms and the cell, with the stress corrected for the finite cutoff."}, "structure": {"cell": {"a": 6.757, "b": 7.415, "c": 8.615, "beta": 126.68}, "sites": [["Sr", "4e", 0.1694, 0.1578, 0.2717], ["Cr", "4e", 0.3135, 0.6652, 0.1978], ["O", "4e", 0.1214, 0.6601, 0.6194], ["O", "4e", 0.1996, 0.5044, 0.2574], ["O", "4e", 0.3313, 0.6011, 0.0234], ["O", "4e", 0.403, 0.2198, 0.1192]], "relaxed_in": "optB88-vdW", "starting_structure": "a measured one from the Crystallography Open Database", "before_relaxation": {"space_group": "P2_1/c", "cell": {"a": 6.741, "b": 7.375, "c": 8.591, "beta": 126.77}, "sites": [["Sr", "4e", 0.1699, 0.159, 0.2719], ["Cr", "4e", 0.3108, 0.6649, 0.1977], ["O", "4e", 0.1177, 0.6627, 0.6201], ["O", "4e", 0.2022, 0.5055, 0.2584], ["O", "4e", 0.3275, 0.6012, 0.0256], ["O", "4e", 0.4105, 0.2179, 0.1224]]}}, "values": {"volume_Å3_per_atom": 14.42, "density_g_per_cm3": 3.91, "formation_energy_eV_per_atom": -2.667, "band_gap_eV": 2.71, "least_direct_gap_eV": 2.75, "magnetic_order": "none"}, "measured": ["Measured at an unlisted temperature: a = 6.741 Å, b = 7.375 Å, c = 8.591 Å and β = 126.77° (Effenberger and Pertlik, Zeitschrift für Kristallographie, 1986; COD 9014695). The relaxed volume is 1.2% larger. In the measured cell, the relaxed fractional coordinates put every atom within 0.05 Å of its measured place."], "notes_on_the_results": {"notes": ["Relaxed SrCrO₄: space group P2_1/c, 24 atoms in the primitive cell, 14.42 Å³ per atom, 3.91 g/cm³", "Neighbours: Sr has 9 O at 2.58 to 2.96 Å [1 more O at 3.29 Å]. Cr has 4 O (2 at 1.65, 1 at 1.66 and 1 at 1.67 Å) [CrO₄ tetrahedron, angles 105 to 112°]. O1 has 1 Cr at 1.67 Å and 3 Sr (1 at 2.62, 1 at 2.70 and 1 at 2.96 Å). O2 has 1 Cr at 1.66 Å and 2 Sr at 2.59 and 2.61 Å. O3 has 1 Cr at 1.65 Å and 2 Sr at 2.60 and 2.75 Å. O4 has 1 Cr at 1.65 Å and 2 Sr at 2.58 and 2.63 Å. The shortest Sr–Cr distance is 3.34 Å.", "Formation energy: −2.667 eV per atom, from fcc Sr (space group Fm-3m), antiferromagnetic bcc Cr (space group Im-3m) and O₂ molecules.", "Magnetism: no moments survive from a start with parallel spins.", "Band gap (optB88-vdW): 2.71 eV, indirect, from the zone-boundary point k = (0.5, 0, 0) to a point near k = (0.1, 0.17, 0.13). The least direct gap is 2.75 eV, at a point near k = (0.5, 0.09, 0). Here k is in the reciprocal axes of the conventional cell."]}, "run_times": {"this_calculation": ["The learned potential PET-OMat, first guess at the structure, which DFT may not use (24 atoms): 11 s on 4 vCPUs (AMD EPYC).", "VASP, optB88-vdW single point, 2 runs (24 atoms): 98 s (16 k-points, spin-polarised, light settings) and 4.4 min (60 k-points) on 32 vCPUs.", "The learned potential PET-OMat, finite-difference Hessian to precondition DFT's relaxation (24 atoms): 12 s on 4 vCPUs (AMD EPYC).", "VASP, optB88-vdW relaxation (24 atoms, 16 k-points, 3 steps): 4.8 min on 32 vCPUs (AMD EPYC).", "VASP, optB88-vdW single point with band energies (24 atoms, 36 k-points, bands at 143 k-points): 12 min on 32 vCPUs (AMD EPYC).", "Together these used 12 vCPU-hours."]}}